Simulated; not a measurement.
{"material": "amorphous Ti₇₀Te₃₀ oxide", "family": "optical oxide films and glasses", "design": {"base": "Ti", "second": "Te", "second_percent": 30, "third": null, "third_percent": 0, "fourth": null, "fourth_percent": 0}, "nominal_atomic_percent": {"O": 66.67, "Te": 10.0, "Ti": 23.33}, "method": "One cell of this glass, which learned potentials quenched from the melt and DFT then relaxed. One cell's values scatter about the glass's. Springs kept the hot anions from pairing. So fast a quench leaves more disorder than a real glass has, and the composition may really crystallise or unmix. VASP then calculated the cells in r²SCAN+rVV10 at one k-point, without spin. A cell counts as relaxed if no force is over 0.15 eV/Å. A learned potential proposes how the ions follow a strain or a field, and directions in which it slides are pinned. That can leave one cell's modulus a fifth too high. The moduli are Voigt's averages, an upper bound. Neighbours are counted within 1.32 times the cation's usual distance to its three nearest anions, and their means are over the cations. The mean bond length averages each kind of bond's median. The formation energy is from the elements' crystals and molecules, whose runs had their own cutoff and k-meshes, with no correction. The electrons' responses are plain r²SCAN's. The spectrum is of independent electrons on a finer mesh, with the empty bands raised by HSE06's shift. Tauc's line is fitted where α is 30,000 to 200,000 per cm, and no gap is given where it ends well below the cells' lowest transitions. The index is at 633 nm, from ε∞ in a finite field, with that spectrum's dispersion.", "check_against_measurements": {"summary": "Against measurements on dense films and bulk glasses of oxides and oxynitrides, this method's mean error, and its root-mean-square error in a change, were: density 1% low and 5% (45 cases); Young's modulus 18% low and 21% (29 cases); index 1% high and 3% (34 cases); dielectric constant κ 3% low and 37% (76 cases); Tauc gap 13% low and 23% (31 cases, and 1 with no value). Over amorphous materials of all sorts, they were 1% high and 2% for 50 bond lengths, and 1% high and 13% for 53 coordination numbers. No formation energy or thermal conductivity was compared.", "properties": {"density": {"bar": "met", "least_change_taken_as_resolved": "12%"}, "Young's modulus": {"bar": "missed, with an error in a change of 21% (23% among films), against a bar of 11% and 64% for predicting no change", "least_change_taken_as_resolved": "26%"}, "refractive index": {"bar": "missed, with an error in a change of 4.1% among films, against a bar of 3.5% and 19% for predicting no change", "least_change_taken_as_resolved": "7%"}, "dielectric constant κ": {"bar": "missed, with an error in a change of 37% (45% among films), against a bar of 15% and 90% for predicting no change", "least_change_taken_as_resolved": "57%"}, "Tauc gap": {"bar": "missed, with an error in a change of 23%, against a bar of 9% and 39% for predicting no change", "least_change_taken_as_resolved": "26%"}, "mean bond length": {"bar": "missed, with an error in a change of 2.7% among films, against a bar of 2% and 22% for predicting no change", "least_change_taken_as_resolved": "4%"}, "mean coordination number": {"bar": "missed, with an error in a change of 13% (15% among films), against a bar of 10% and 69% for predicting no change", "least_change_taken_as_resolved": "17%"}}}, "atoms_in_the_cell": {"O": 68, "Te": 10, "Ti": 24}, "density_g_per_cm3": 4.496, "youngs_modulus_gpa": 81.886, "mean_coordination": 5.206, "mean_bond_length_angstrom": 1.946, "formation_energy_ev_per_atom": -2.636, "static_dielectric_constant": 37.898, "refractive_index": 2.362, "tauc_gap_ev": 3.659, "bulk_modulus_gpa": 44.872, "shear_modulus_gpa": 34.238, "electronic_dielectric_constant": 5.217, "hse06_gap_between_levels_at_gamma_ev": 3.893, "failures": [], "structure_from_the_learned_potential": {"cubic_cell_side_angstrom": 10.926, "positions_angstrom": {"O": [[4.154, 1.453, 4.102], [2.435, 7.154, 10.23], [8.953, 5.446, 5.814], [5.665, 10.209, 3.644], [2.842, 10.71, 2.116], [10.66, 7.369, 10.676], [1.563, 1.189, 4.288], [6.641, 10.861, 0.914], [8.878, 9.544, 0.499], [2.648, 6.622, 6.394], [2.71, 9.945, 10.353], [0.377, 2.277, 6.202], [8.758, 6.432, 8.609], [6.289, 1.859, 8.62], [10.182, 5.005, 1.561], [10.57, 4.48, 7.879], [1.979, 1.798, 0.25], [7.173, 3.733, 4.453], [4.0, 6.546, 1.653], [10.275, 2.563, 0.773], [7.517, 2.675, 0.58], [8.406, 2.637, 6.733], [2.157, 3.295, 3.062], [0.87, 4.848, 5.051], [4.641, 8.879, 0.858], [0.544, 2.385, 9.14], [1.064, 8.037, 5.408], [2.82, 10.056, 5.996], [3.32, 8.672, 3.687], [5.031, 6.051, 7.532], [0.074, 10.319, 6.244], [5.013, 6.432, 9.962], [1.414, 0.325, 7.999], [3.07, 1.887, 6.623], [4.747, 8.17, 5.78], [3.341, 5.911, 4.116], [7.213, 7.295, 10.489], [9.011, 3.138, 9.405], [3.687, 8.195, 8.179], [6.327, 6.26, 5.145], [6.349, 5.061, 1.279], [9.621, 0.779, 8.045], [9.281, 8.228, 5.806], [3.732, 3.752, 8.745], [6.4, 7.664, 2.338], [3.596, 1.306, 9.234], [5.628, 9.81, 9.279], [4.729, 4.254, 5.598], [5.344, 3.231, 10.604], [9.247, 9.051, 8.84], [9.031, 7.319, 1.638], [6.879, 4.689, 8.9], [8.242, 9.394, 3.38], [8.769, 0.847, 2.148], [0.268, 10.353, 10.042], [6.791, 7.94, 7.703], [1.346, 8.354, 1.39], [4.739, 3.995, 2.95], [10.276, 2.893, 3.581], [5.519, 10.428, 6.476], [7.733, 0.72, 4.879], [4.164, 2.109, 1.39], [5.764, 2.114, 6.232], [2.865, 4.403, 0.505], [1.506, 5.891, 2.531], [10.724, 7.251, 3.535], [1.026, 8.516, 8.239], [6.39, 1.988, 2.893]], "Te": [[8.008, 7.524, 3.263], [9.196, 3.445, 2.131], [10.668, 3.754, 10.142], [7.226, 0.983, 6.743], [8.407, 0.456, 0.339], [4.806, 10.505, 10.811], [10.499, 9.147, 4.765], [7.125, 4.732, 6.027], [3.512, 6.152, 8.791], [10.013, 6.223, 7.22]], "Ti": [[4.424, 9.694, 4.866], [10.061, 2.5, 7.538], [3.149, 5.049, 2.263], [5.368, 8.963, 7.573], [7.193, 0.178, 3.262], [4.331, 2.309, 7.857], [5.699, 6.664, 0.94], [8.953, 8.087, 10.364], [10.893, 6.822, 1.748], [1.342, 8.496, 10.318], [7.024, 3.124, 9.703], [6.704, 6.503, 8.869], [5.812, 3.157, 1.521], [0.903, 3.034, 4.425], [1.732, 0.75, 6.197], [2.932, 1.501, 2.825], [4.468, 6.113, 5.608], [1.537, 6.372, 4.457], [5.352, 2.919, 4.376], [10.576, 10.154, 8.211], [1.738, 0.59, 9.83], [3.048, 8.929, 1.964], [2.27, 8.431, 6.89], [3.437, 2.875, 10.653]]}}, "structure_relaxed_by_dft": {"cubic_cell_side_angstrom": 10.907, "positions_angstrom": {"O": [[4.176, 1.437, 4.049], [2.471, 7.227, 10.235], [8.867, 5.537, 5.879], [5.644, 10.163, 3.63], [2.99, 10.625, 2.07], [10.66, 7.301, 10.689], [1.626, 1.156, 4.278], [6.735, 10.833, 1.068], [8.994, 9.516, 0.545], [2.605, 6.581, 6.419], [2.736, 9.976, 10.3], [0.432, 2.273, 6.206], [8.753, 6.432, 8.718], [6.31, 1.858, 8.593], [10.119, 4.905, 1.528], [10.548, 4.496, 7.837], [2.007, 1.84, 0.283], [7.155, 3.766, 4.448], [3.899, 6.676, 1.716], [10.279, 2.502, 0.751], [7.563, 2.829, 0.606], [8.426, 2.621, 6.694], [2.174, 3.279, 3.033], [0.809, 4.825, 5.016], [4.639, 8.822, 0.774], [0.572, 2.382, 9.139], [1.004, 8.008, 5.394], [2.813, 10.009, 6.009], [3.255, 8.615, 3.729], [5.013, 6.063, 7.547], [0.107, 10.312, 6.214], [4.984, 6.449, 9.964], [1.437, 0.311, 7.994], [3.134, 1.828, 6.622], [4.695, 8.135, 5.78], [3.28, 5.884, 4.122], [7.156, 7.366, 10.492], [9.044, 3.136, 9.375], [3.653, 8.158, 8.163], [6.259, 6.242, 5.142], [6.213, 5.15, 1.277], [9.644, 0.784, 8.04], [9.201, 8.356, 5.687], [3.772, 3.708, 8.725], [6.351, 7.698, 2.394], [3.622, 1.29, 9.265], [5.513, 9.803, 9.215], [4.702, 4.226, 5.607], [5.388, 3.194, 10.587], [9.271, 9.034, 8.872], [8.94, 7.234, 1.616], [6.869, 4.694, 8.914], [8.257, 9.417, 3.258], [8.846, 0.965, 2.138], [0.305, 10.355, 10.055], [6.802, 7.926, 7.696], [1.36, 8.375, 1.398], [4.719, 4.004, 2.963], [10.327, 2.758, 3.554], [5.532, 10.384, 6.417], [7.715, 0.71, 4.814], [4.19, 2.126, 1.382], [5.786, 2.09, 6.193], [2.957, 4.449, 0.503], [1.477, 5.847, 2.495], [10.675, 7.215, 3.495], [1.009, 8.504, 8.234], [6.396, 2.02, 2.87]], "Te": [[7.987, 7.549, 3.256], [9.136, 3.249, 2.153], [10.671, 3.724, 10.191], [7.252, 0.963, 6.657], [8.425, 0.388, 0.366], [4.649, 10.465, 10.739], [10.498, 9.194, 4.708], [7.063, 4.743, 6.021], [3.488, 6.206, 8.796], [9.968, 6.216, 7.278]], "Ti": [[4.385, 9.653, 4.858], [10.063, 2.51, 7.521], [3.154, 5.041, 2.269], [5.36, 8.927, 7.526], [7.13, 0.137, 3.172], [4.392, 2.278, 7.86], [5.609, 6.779, 0.965], [8.939, 8.022, 10.372], [10.804, 6.669, 1.726], [1.309, 8.505, 10.371], [7.069, 3.118, 9.678], [6.669, 6.504, 8.889], [5.815, 3.231, 1.514], [0.94, 3.005, 4.395], [1.753, 0.763, 6.177], [2.956, 1.444, 2.75], [4.397, 6.063, 5.615], [1.456, 6.348, 4.419], [5.358, 2.884, 4.351], [10.58, 10.134, 8.191], [1.696, 0.675, 9.799], [3.096, 8.763, 1.976], [2.226, 8.401, 6.866], [3.479, 2.888, 10.623]]}}, "run_times": ["melt and quench on the learned potential PET-MAD-S 1.6 (with VASP's single points, to correct its pressure), 6 runs (99 to 102 atoms): 6,996 to 9,046 s each on 4 vCPUs (AMD EPYC).", "r²SCAN+rVV10 relaxation in VASP, 6 runs (99 to 102 atoms): 595 to 2,815 s each on 16 vCPUs (AMD EPYC).", "r²SCAN response to a field in VASP, 4 runs (99 to 102 atoms): 1,935 to 2,440 s each on 16 vCPUs (AMD EPYC).", "r²SCAN+rVV10 force constants in VASP, 4 runs (99 to 102 atoms): 600 to 779 s each on 16 vCPUs (AMD EPYC, Intel Xeon).", "r²SCAN+rVV10 elastic constants in VASP, 6 runs (99 to 102 atoms): 1,036 to 1,884 s each on 16 vCPUs (AMD EPYC, Intel Xeon).", "HSE06 levels in VASP, 4 runs (99 to 102 atoms): 257 to 500 s each on 16 vCPUs (AMD EPYC, Intel Xeon).", "r²SCAN optical spectrum in VASP, 4 runs (99 to 102 atoms): 599 to 1,677 s each on 16 vCPUs (AMD EPYC, Intel Xeon)."]}